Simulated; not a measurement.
{"formula": "HgZnSe2", "space_group": "Pmn2_1", "property": "effective masses", "method": {"name": "r²SCAN+rVV10 without spin–orbit coupling or phonons, as the bare bands' conductivity masses, averaged over each edge's carriers at 300 K", "program": "The DFT code and BoltzTraP2 26.3.1"}, "notes": ["A carrier's mass is the harmonic mean over directions.", "The distance to the next band is the least at one k-point, among the states within 0.1 eV of the edge.", "Spin–orbit coupling on its heavy atoms can change the masses markedly."], "caution": "Some of these results are doubtful; see the notes after them.", "structure": {"cell": {"a": 4.126, "b": 7.275, "c": 6.785}, "sites": [["Hg", "2a", 0, 0.0999, 0], ["Zn", "2a", 0, 0.4208, 0.4967], ["Se", "2a", 0, 0.1036, 0.6089], ["Se", "2a", 0, 0.4406, 0.134]], "relaxed_in": "r²SCAN+rVV10", "starting_structure": "a calculated one from the Alexandria database"}, "values": {"electron_mass_mₑ": 0.062, "electron_masses_by_direction_mₑ": {"along a": 0.049, "along b": 0.068, "along c": 0.074}, "electron_density_of_states_mass_mₑ": 0.056, "effective_density_of_conduction_states_at_300_K_per_cm3": 3.3e+17, "conduction_bottom_at": "Γ", "distance_to_the_next_conduction_band_eV": 1.14, "hole_mass_mₑ": 0.37, "hole_masses_by_direction_mₑ": {"along a": 0.15, "along b": 1.5, "along c": 1.5}, "hole_density_of_states_mass_mₑ": 0.71, "effective_density_of_valence_states_at_300_K_per_cm3": 1.5e+19, "valence_top_at": "Γ", "distance_to_the_next_valence_band_eV": 0.19}, "ground_state": {"method": "r²SCAN+rVV10", "program": "dft", "energy_above_hull_meV_per_atom": 33, "magnetic_order": "none"}, "notes_on_the_results": {"notes": ["The gap of these bands, 0.33 eV, is well under HSE06's with spin–orbit coupling, 0.78, so a light band's mass is probably too light.", "The remaining notes are on the crystal's structure and ground state.", "Another structure of this formula, one from Alexandria in space group I-42d, lies 17 meV per atom below the crystal.", "In r²SCAN+rVV10, a gap as narrow as this crystal's is often half the real one, or less."], "on_the_method": {"known_error": "These bands' gap is far from HSE06's, which our tests don't cover, and a light band's mass can then be off by a factor of two or more."}}, "run_times": {"this_property": ["r²SCAN+rVV10 single point with band energies (8 atoms, 120 k-points, bands at 60 k-points): 23 s on 4 vCPUs (AMD EPYC).", "r²SCAN+rVV10 single point with band energies, 5 runs (8 atoms, 120 k-points): from 12 s (bands at 169 k-points) to 20 s (bands at 320 k-points) on 16 vCPUs (AMD EPYC), summing to 80 s.", "BoltzTraP2, band interpolation and Boltzmann transport (8 atoms, 4 bands, 462 irreducible k-points): 18 s on 4 vCPUs (Intel Xeon).", "Together these used 24 vCPU-minutes."]}}